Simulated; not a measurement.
{"formula": "TbPO4", "space_group": "I4_1/amd", "property": "the optical frequencies, with the atoms that move in each", "method": {"name": "lattice dynamics at Γ, starting from the crystal as relaxed in HSEsol", "program": "our DFT code", "run_in": "HSEsol", "as_run": ["Our DFT code calculated the vibrations at Γ by perturbation theory in HSEsol, for the relaxed crystal."], "in_general": "The harmonic frequencies at the zone centre of the primitive cell are calculated in the ground state's own method and magnetic order, for a metal or an insulator. They leave out the longitudinal shift, anharmonicity and the rest of the zone, so they can't show that a crystal is stable. Against 15 or more crystals' measurements, r²SCAN's and HSE06's highest frequency was typically 2 or 3% off, more if soft. Our DFT code gives the force constants, or VASP the forces on displaced atoms, from which our own scripts take them. The scripts impose the crystal's symmetry and the acoustic sum rule, and find the modes.", "caveats": ["Our PAW files hold the 4f electrons of Tb in the core, as those of a trivalent ion, so its 4f moments and levels are left out unless a method treats that shell by name."]}, "notes": ["Our DFT code calculated the vibrations at Γ by perturbation theory in HSEsol, for the relaxed crystal."], "structure": {"origin_choice": 2, "cell": {"a": 6.88, "c": 5.995}, "sites": [["Tb", "4a", 0, 0.75, 0.125], ["P", "4b", 0, 0.25, 0.375], ["O", "16h", 0, 0.0756, 0.2158]], "relaxed_in": "HSEsol", "starting_structure": "a measured one from the Crystallography Open Database"}, "values": {"lowest_optical_vibration_at_Γ_in_cm⁻¹": 118, "highest_vibration_at_Γ_without_the_longitudinal_shift_in_cm⁻¹": 1088}, "notes_on_the_results": {"notes": ["Optical vibrations at Γ in cm⁻¹, each with the element that has the largest share of its kinetic energy: 118 (100% O), 134 (×2, 68% Tb), 147 (92% Tb), 189 (×2, 67% O), 203 (×2, 49% O), 228 (100% O), 280 (53% O), 299 (×2, 75% O), 304 (65% O), 331 (100% O), 338 (×2, 95% O), 417 (100% O), 491 (100% O), 522 (×2, 72% O), 562 (100% O), 581 (×2, 78% O), 634 (66% O), 657 (71% O), 1008 (100% O), 1019 (×2, 59% O), 1022 (100% O), 1046 (×2, 59% O), 1088 (55% O), 1088 (60% O). In a polar crystal these are the transverse frequencies.", "Each element's frequency in cm⁻¹, if one of its atoms moved in every primitive cell, all in step, with the other atoms held, as a root mean square over sites and directions: Tb 161, P 753 and O 608. The root mean square of all the frequencies at Γ, with the three acoustic ones as zero, is 588 cm⁻¹."]}, "run_times": {"this_calculation": ["Our DFT code, HSEsol DFPT Γ-point phonons with their ground state (12 atoms, 4×4×4 k-mesh): 7.1 min on 16 vCPUs (AMD EPYC)."]}}